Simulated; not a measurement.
{"formula": "ZrRhIrSn", "space_group": "I-4m2", "property": "orbital make-up of the electronic states", "method": {"name": "r²SCAN, with Löwdin's projections of the states", "program": "our DFT code", "known_error": "In our tests on 61 crystals, our DFT code and VASP agreed within 0.05 eV on a centre and 1 point on a share nine times in ten, but another choice of orbitals often changes a share by 10 to 60% of itself, and typically moves a centre by 0.1 eV, or by 0.3 for an early metal's d and 0.7 for a metal's p."}, "notes": ["Our DFT code projects the states on free atoms' orbitals, made orthogonal by Löwdin's method, and our own script averages over energy, so counts and shares are approximate.", "A shell's centre is the mean energy of the middle 80% of its filled states, over all its element's atoms, and its marks are the means around their 10% and 90% points. Its count includes its share of the bonds, so a formally empty shell has one too.", "Energies are from the Fermi level, and states are counted down to −12 eV, or −17 for Zr 4d, Sn 5s and Sn 5p. A shell may have gaps between its marks, so its centre is a mean and needn't be a level. Weight in a distant band can pull a mark far out, and the centre too.", "Densities of states are of both spins, and are converged to about 5%, except beside narrow peaks and in dips. Those at the Fermi level are averaged over about 0.1 eV, so beside a steep edge they take in its tail.", "The rest of the states lies in shells that aren't named, such as most elements' outer s, or in no orbital, as between the atoms. Most metals' empty p shells aren't projected on, so their neighbours' counts and shares take in part of that weight.", "These states are calculated without spin–orbit coupling, which would split Ir 5d and Sn 5p."], "structure": {"cell": {"a": 4.245, "c": 7.557}, "sites": [["Zr", "2a", 0, 0, 0], ["Rh", "2c", 0, 0.5, 0.25], ["Ir", "2d", 0, 0.5, 0.75], ["Sn", "2b", 0, 0, 0.5]], "relaxed_in": "r²SCAN", "starting_structure": "a calculated one from the Alexandria database"}, "values": {"filled_shells": {"Zr 4d": {"electrons_per_atom": 3.0, "centre_eV": -3.51, "lower_mark_eV": -6.6, "upper_mark_eV": -1.1}, "Rh 4d": {"electrons_per_atom": 8.4, "centre_eV": -3.13, "lower_mark_eV": -5.1, "upper_mark_eV": -1.7}, "Ir 5d": {"electrons_per_atom": 8.1, "centre_eV": -3.39, "lower_mark_eV": -5.3, "upper_mark_eV": -1.8}, "Sn 5s": {"electrons_per_atom": 1.3, "centre_eV": -9.13, "lower_mark_eV": -10.3, "upper_mark_eV": -3.8}, "Sn 5p": {"electrons_per_atom": 2.8, "centre_eV": -4.51, "lower_mark_eV": -6.5, "upper_mark_eV": -1.4}}, "states_at_the_fermi_level_per_eV_per_atom": 0.19, "mean_states_per_eV_per_atom_in_ranges_from_the_fermi_level": {"−1.5 to 0 eV": 0.31, "−0.3 to 0 eV": 0.16, "0 to 0.3 eV": 0.74, "0 to 1.5 eV": 0.68}, "shares_at_the_fermi_level_percent": {"Rh 4d": 31, "Ir 5d": 25, "Zr 4d": 24, "Sn 5p": 14, "Sn 5s": 1, "the rest": 6}, "states_at_the_fermi_level_per_eV_per_atom_of_its_element": {"Zr 4d": 0.18, "Rh 4d": 0.23, "Ir 5d": 0.19, "Sn 5s": 0.004, "Sn 5p": 0.1}}, "ground_state": {"method": "r²SCAN", "program": "our DFT code", "energy_above_hull_meV_per_atom": 36, "magnetic_order": "none"}, "notes_on_the_results": {"notes": ["Within 1.5 eV of the Fermi level the density of states, per eV and atom and averaged over about 0.1 eV, is highest (1.25) at +0.30 eV. It stays above half of that from +0.12 to +0.53 eV. Within 1.5 eV of the Fermi level it is lowest (0.14) at −0.05 eV."]}, "run_times": {"this_property": ["Our DFT code, r²SCAN single point with density of states (4 atoms, 10×10×10 k-mesh, 18×18×18 k-mesh for the density of states): 46 s on 4 vCPUs (AMD EPYC)."]}}